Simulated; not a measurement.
{"series": "The B step (close-packed, with a triangular microfacet) between (111) terraces, on the (110) faces of fluorite crystals", "what_changes": "the crystal", "about": "These values are gathered from the members' own records, and the series may have further members that aren't given here. A pair of members is compared in the methods that have both. The methods disagree on it if two put it in opposite orders, each by more than any stated margin, and it's otherwise too close to tell if one is within that margin. Signs are counted likewise. A percentage is null where the mean size is within the margin. Agreement between methods doesn't show that they're right.", "quantities": [{"quantity": "the step's energy, in meV/Å, with its lowest ending and the chemical potentials midway", "methods_and_checks": ["Single points in VASP on PBEsol's structures, each stretched to the method's own bulk lattice, at 0 K and with no reconstruction. The slabs are about 18 Å thick, with 0.3 eV of smearing. The method missed our check against 13 measured step energies: r²SCAN+rVV10 was within 20% on Cu, Ag, Pt and Pb, but far off on TiN(111) and Nb(110). Its dipoles were 28% and 76% under two measured ones."], "members": [{"member": "CoSi₂", "r²SCAN+rVV10": 199.5, "PBEsol": 189.4, "RPBE": 151.8, "LDA": 200.9}, {"member": "NiSi₂", "r²SCAN+rVV10": 107.8, "PBEsol": 108.6, "RPBE": 74.2, "LDA": 116.6}], "agreement": {"margin": 3.0, "all methods": {"on_each_member's_sign": {"agree": 2, "disagree": 0}, "on_each_pair's_order": {"agree": 1, "disagree": 0}}, "PBEsol against r²SCAN+rVV10": {"on_each_member's_sign": {"agree": 2, "disagree": 0}, "on_each_pair's_order": {"agree": 1, "disagree": 0}, "mean_difference": -4.65, "mean_absolute_difference_as_percent_of_the_mean_size": 3.5, "mean_absolute_difference_in_changes_between_members_as_percent_of_their_mean_size": 11.9}, "RPBE against r²SCAN+rVV10": {"on_each_member's_sign": {"agree": 2, "disagree": 0}, "on_each_pair's_order": {"agree": 1, "disagree": 0}, "mean_difference": -40.6, "mean_absolute_difference_as_percent_of_the_mean_size": 26.5, "mean_absolute_difference_in_changes_between_members_as_percent_of_their_mean_size": 15.4}, "LDA against r²SCAN+rVV10": {"on_each_member's_sign": {"agree": 2, "disagree": 0}, "on_each_pair's_order": {"agree": 1, "disagree": 0}, "mean_difference": 5.1, "mean_absolute_difference_as_percent_of_the_mean_size": 3.3, "mean_absolute_difference_in_changes_between_members_as_percent_of_their_mean_size": 8.1}}}, {"quantity": "the step's dipole, in debye for each period, with its lowest ending and the chemical potentials midway", "methods_and_checks": ["Single points in VASP on PBEsol's structures, each stretched to the method's own bulk lattice, at 0 K and with no reconstruction. The slabs are about 18 Å thick, with 0.3 eV of smearing. The method missed our check against 13 measured step energies: r²SCAN+rVV10 was within 20% on Cu, Ag, Pt and Pb, but far off on TiN(111) and Nb(110). Its dipoles were 28% and 76% under two measured ones."], "members": [{"member": "CoSi₂", "r²SCAN+rVV10": 0.127, "PBEsol": 0.085, "RPBE": 0.113, "LDA": 0.066}, {"member": "NiSi₂", "r²SCAN+rVV10": 0.003, "PBEsol": -0.047, "RPBE": -0.023, "LDA": -0.062}], "agreement": {"margin": 0.02, "all methods": {"on_each_member's_sign": {"agree": 1, "disagree": 0, "too_close_to_tell": 1}, "on_each_pair's_order": {"agree": 1, "disagree": 0}}, "PBEsol against r²SCAN+rVV10": {"on_each_member's_sign": {"agree": 1, "disagree": 0, "too_close_to_tell": 1}, "on_each_pair's_order": {"agree": 1, "disagree": 0}, "mean_difference": -0.046, "mean_absolute_difference_as_percent_of_the_mean_size": 70.8, "mean_absolute_difference_in_changes_between_members_as_percent_of_their_mean_size": 6.5}, "RPBE against r²SCAN+rVV10": {"on_each_member's_sign": {"agree": 1, "disagree": 0, "too_close_to_tell": 1}, "on_each_pair's_order": {"agree": 1, "disagree": 0}, "mean_difference": -0.02, "mean_absolute_difference_as_percent_of_the_mean_size": 30.8, "mean_absolute_difference_in_changes_between_members_as_percent_of_their_mean_size": 9.7}, "LDA against r²SCAN+rVV10": {"on_each_member's_sign": {"agree": 1, "disagree": 0, "too_close_to_tell": 1}, "on_each_pair's_order": {"agree": 1, "disagree": 0}, "mean_difference": -0.063, "mean_absolute_difference_as_percent_of_the_mean_size": 96.9, "mean_absolute_difference_in_changes_between_members_as_percent_of_their_mean_size": 3.2}}}]}